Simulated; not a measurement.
{"formula": "Sr3In9Sn2", "space_group": "Immm", "property": "Bader charges", "method": {"name": "r²SCAN, with Bader's analysis of the density", "program": "our DFT code", "known_error": "In our tests on over 100 crystals, our DFT code's and VASP's mean charges of an element differed by 0.01 e in the median, and by about 0.3 e at most, in perchlorates, where our DFT code's match a calculation with all the electrons."}, "notes": ["Sites are numbered by element in the order of the structure's list, and are given only where an element's atoms differ by 0.05 e or more.", "A Bader charge is not an oxidation state: in a salt it's usually smaller, and in an alloy it also counts how the atoms share the space.", "Our own script averages the atoms' charges, and gives any maximum of the density on a bond between two like atoms of a non-metal or metalloid to those atoms.", "Electrons between the atoms, as in an electride, count as an atom's unless the density has a maximum there.", "The values leave out spin–orbit coupling.", "The remaining notes are on the crystal's structure and ground state.", "r²SCAN puts grey tin, the reference for Sn, about 0.1 eV per atom too far below white tin, the metal (against the real difference in Mehl et al., arXiv:2010.07168). So a metal's formation energy can be about 0.1 eV too high for each Sn atom, as our fit to measured intermetallics also finds, with a wide scatter. That changes its energy above the hull only where elemental Sn is a competing phase."], "structure": {"cell": {"a": 4.936, "b": 11.291, "c": 14.539}, "sites": [["Sr", "2a", 0, 0, 0], ["Sr", "4i", 0, 0, 0.3154], ["In", "2d", 0.5, 0, 0.5], ["In", "8l", 0, 0.2738, 0.1471], ["In", "8l", 0, 0.374, 0.3374], ["Sn", "4h", 0, 0.209, 0.5]], "relaxed_in": "r²SCAN", "starting_structure": "a calculated one from the Alexandria database"}, "values": {"mean_charges_e": {"Sr": 1.37, "In": -0.35, "Sn": -0.47}, "charges_of_unlike_sites_e": {"In1": -0.2, "In2": -0.31, "In3": -0.43}, "mean_basin_volumes_Å3": {"Sr": 21.8, "In": 30.5, "Sn": 32.5}}, "ground_state": {"method": "r²SCAN", "program": "our DFT code", "energy_above_hull_meV_per_atom": 33, "magnetic_order": "none"}, "run_times": {"this_property": ["Our DFT code, r²SCAN single point with Bader charges (14 atoms, 288 k-points): 27 s on 16 vCPUs (Intel Xeon)."]}}